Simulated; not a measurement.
{"formula": "HoIr", "space_group": "Pm-3m", "property": "relaxed structure and ground state", "method": {"name": "PBE", "program": "our DFT code", "in_general": "The crystal is relaxed with density functional theory in our DFT code, a plane-wave PAW code, using PBE, a GGA functional, with spin. DFT starts from a learned potential's guess (PET-MAD or PET-OMat) where that lies near the starting structure, and from the starting structure too where the guess goes far. A few collinear magnetic orders are tried wherever a moment survives, and the relaxation keeps the starting symmetry unless such an order lowers it. All this is at 0 K, for perfectly ordered crystals, without zero-point energy, spin–orbit coupling, a Hubbard U or long-range dispersion forces.", "caveats": ["Holding 4f in the core can leave false steps in formation energy against La and Lu, which keep it in the valence. We haven't measured them in PBE. A frozen 4f shell overstates the lanthanides' contraction. In our r²SCAN tests against measured cells, insulators' volumes were typically 2% too large with Pr or Nd and 1 to 2% too small with Dy to Tm, against 0.5% too large with Y, La or Lu.", "Our PAW files hold the 4f electrons of Ho in the core, as those of a trivalent ion, so its 4f moments and levels are left out unless a method treats that shell by name."]}, "notes": ["Ho is calculated as trivalent, with its 4f electrons held in the core, so their moment and levels are left out. Its PAW file is pslibrary's, regenerated by Quantum ESPRESSO 7.5's atomic code with an added f projector that was set by agreement with VASP.", "Holding 4f in the core can leave false steps in formation energy against La and Lu, which keep it in the valence. We haven't measured them in PBE. A frozen 4f shell overstates the lanthanides' contraction. In our r²SCAN tests against measured cells, insulators' volumes were typically 2% too large with Pr or Nd and 1 to 2% too small with Dy to Tm, against 0.5% too large with Y, La or Lu."], "values": {"volume_Å3_per_atom": 19.82, "density_g_per_cm3": 14.96, "formation_energy_eV_per_atom": -0.836, "band_gap_eV": 0.0, "magnetic_order_without_4f_moments": "none"}, "structure": {"cell": {"a": 3.41}, "sites": [["Ho", "1a", 0, 0, 0], ["Ir", "1b", 0.5, 0.5, 0.5]], "relaxed_in": "PBE", "starting_structure": "a measured one from the Crystallography Open Database", "before_relaxation": {"space_group": "Pm-3m", "cell": {"a": 3.383}, "sites": [["Ho", "1a", 0, 0, 0], ["Ir", "1b", 0.5, 0.5, 0.5]]}}, "measured": ["Measured at an unlisted temperature: a = 3.383 Å (Acta Crystallographica 18, 837, 1965; COD 2310186). The relaxed volume is 2.4% larger."], "notes_on_the_results": {"notes": ["Relaxed HoIr: space group Pm-3m, 2 atoms in the primitive cell, 19.82 Å³ per atom, 14.96 g/cm³", "Neighbours: Ho has 8 Ir at 2.95 Å and 6 Ho at 3.41 Å. Ir has 8 Ho at 2.95 Å and 6 Ir at 3.41 Å.", "Formation energy: −0.836 eV per atom, from hcp Ho (space group P6_3/mmc) and fcc Ir (space group Fm-3m).", "Magnetism: no moments. No lower state came from starting with parallel spins. The first, coarse run had moments, which died in the relaxation. Ho's 4f moment is left out, since its 4f electrons are held in the core.", "Band gap (PBE): none, so it is a metal. The density of states at the Fermi level, averaged over about 0.1 eV, is 0.44 per eV per atom."]}, "run_times": {"this_calculation": ["Our DFT code, PBE single point, 4 runs (2 atoms): from 1 s (256 k-points, spin-polarised) to 2 s (1,372 k-points, spin-polarised, light settings) on 4 vCPUs (AMD EPYC), summing to 5 s.", "Our DFT code, PBE relaxation, 3 runs (2 atoms): from 6 s (5,324 k-points, 4 steps) to 12 s (2,916 k-points, spin-polarised, 5 steps) on 4 vCPUs (AMD EPYC), summing to 29 s.", "Our DFT code, PBE single point with band energies (2 atoms, 1,024 k-points, bands at 190 k-points): 2 s on 4 vCPUs (AMD EPYC).", "Together these used 2.4 vCPU-minutes."]}}